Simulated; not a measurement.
{"formula": "FeNi", "space_group": "P4/mmm", "property": "lattice thermal conductivity", "of": {"temperature_K": 600}, "method": {"name": "the phonons' Boltzmann equation with three-phonon, four-phonon and isotope scattering but none by electrons or spins, and wave-like tunnelling between branches, on forces from r²SCAN", "program": "The DFT code, phono3py 4.13 and FourPhonon 1.3, with our own scripts for the force constants", "known_error": "In our test on six metals, against the lattice's part in published calculations that have the electrons' scattering, three came within 15% and three were about 2 to 4 times too high, and four carbides and nitrides that we checked for their high values were 4 to 9 times too high."}, "notes": ["The conductivity is a mean over directions, for the perfect lattice as it is at 0 K, whether or not that survives to this temperature.", "The force constants were fitted to the forces in 82 randomly displaced supercells, without the long-range forces of Born charges, which need a gap.", "The forces are those of its ferromagnetic order at 0 K. Heat that the spins carry is left out, and so is their scattering of phonons.", "In r²SCAN the crystal has no gap, or one of under 0.1 eV. Heat that electrons carry, which is most of a good metal's, is left out, and so is their scattering of phonons. In our test, InAs, InSb and black phosphorus, whose calculated gaps are under 0.1 eV, came within 13% of their measured conductivities. Cu, TiC and θ-TaN came within 15% of the lattice's part in published calculations that have that scattering, but W was 4 times as high. Al was about 2 to 3.5 times as high as published even without it.", "The strongest bonds set the cubic forces' share, which says little of a loosely held atom.", "The carriers' medians are weighted by the heat that each mode carries, and that of the free path needn't be the product of the other two. These medians follow whichever modes still carry the heat, so more scattering can raise them.", "Branches are counted from the lowest at each wavevector.", "The phonons' mesh has 10,625 wavevectors, and a listed mode's share of the heat is that of all its equivalent wavevectors together. The modes nearest Γ also stand for the longer waves that the mesh misses, so their shares, and those of the lowest frequencies, depend on the mesh. The four-phonon rates are sampled at random, so the lifetime and share of a mode that is scattered mostly that way can be far off.", "Tunnelling between branches is in the conductivity, and is left out of the shares of the heat and of the medians. Tunnelling isn't calculated again for any figure in grains, with one isotope or without four-phonon scattering.", "The grains' walls are taken to scatter every phonon.", "The heat capacity and the diffusivity too are the vibrations' alone.", "The supercells' electrons are smeared by 0.2 eV, which weakens any anomaly that comes from the Fermi surface.", "Wavevectors q are in the reciprocal axes of the conventional cell.", "The remaining notes are on the crystal's structure and ground state.", "r²SCAN can give a metal moments that are too large, or that the real one lacks, and can choose the wrong order."], "values": {"conductivity_W_per_m_K": 18, "conductivity_by_axis_W_per_m_K": {"a": 20, "b": 20, "c": 15}, "isotopically_pure_conductivity_W_per_m_K": 19, "conductivity_in_100_nm_grains_W_per_m_K": 16, "lattice_thermal_diffusivity_mm2_per_s": 5.0, "isochoric_heat_capacity_MJ_per_m3_K": 3.63, "heat_carriers": {"median_free_path_nm": 9.3, "median_speed_km_per_s": 2.8, "median_lifetime_ps": 3.0, "percent_of_heat_capacity_that_carries_half_the_heat": 15}, "frequency_below_which_heat_is_carried_cm-1": {"50%": 168, "90%": 237}, "percent_of_heat_by_frequency_cm-1": {"0 to 50": 9, "50 to 100": 12, "100 to 150": 19, "150 to 200": 31, "200 to 250": 23, "250 to 300": 6}, "percent_of_heat_by_branch": {"1": 20, "2": 21, "3": 30, "4": 18, "5": 8, "6": 2}, "modes_that_carry_the_most_heat": [{"branch": 3, "at": "q = (1/25, 0, 0)", "equivalent_wavevectors": 4, "frequency_cm-1": 35, "speed_km_per_s": 6.4, "lifetime_ps": 31, "percent_of_heat": 1.1}, {"branch": 3, "at": "q = (1/25, 0, 1/17)", "equivalent_wavevectors": 8, "frequency_cm-1": 50, "speed_km_per_s": 6.5, "lifetime_ps": 17, "percent_of_heat": 1.1}, {"branch": 3, "at": "q = (0, 0, 1/17)", "equivalent_wavevectors": 2, "frequency_cm-1": 34, "speed_km_per_s": 6.0, "lifetime_ps": 63, "percent_of_heat": 1.0}, {"branch": 3, "at": "q = (1/25, 1/25, 0)", "equivalent_wavevectors": 4, "frequency_cm-1": 41, "speed_km_per_s": 5.4, "lifetime_ps": 34, "percent_of_heat": 0.7}, {"branch": 3, "at": "q = (1/25, 1/25, 1/17)", "equivalent_wavevectors": 8, "frequency_cm-1": 58, "speed_km_per_s": 6.1, "lifetime_ps": 15, "percent_of_heat": 0.7}, {"branch": 2, "at": "q = (1/25, 0, 0)", "equivalent_wavevectors": 4, "frequency_cm-1": 20, "speed_km_per_s": 3.7, "lifetime_ps": 47, "percent_of_heat": 0.5}, {"branch": 2, "at": "q = (1/25, 0, 1/17)", "equivalent_wavevectors": 8, "frequency_cm-1": 25, "speed_km_per_s": 3.1, "lifetime_ps": 31, "percent_of_heat": 0.4}, {"branch": 1, "at": "q = (1/25, 0, 1/17)", "equivalent_wavevectors": 8, "frequency_cm-1": 23, "speed_km_per_s": 3.5, "lifetime_ps": 24, "percent_of_heat": 0.4}], "heat_capacity_weighted_anharmonic_linewidth_percent_of_frequency": 1.3, "cubic_forces_at_classical_thermal_displacements_percent_of_harmonic": 18, "four_phonon_percent_of_heat_carrying_phonons_scattering": 19, "tunnelling_percent_of_conductivity": 1}, "structure": {"cell": {"a": 2.513, "c": 3.533}, "sites": [["Fe", "1a", 0, 0, 0], ["Ni", "1d", 0.5, 0.5, 0.5]], "relaxed_in": "r²SCAN", "starting_structure": "a measured one from the Crystallography Open Database"}, "ground_state": {"method": "r²SCAN", "program": "dft", "energy_above_hull_meV_per_atom": 0, "magnetic_order": "ferromagnetic"}, "notes_on_the_results": {"notes": ["The conductivity would be 38% higher without four-phonon scattering, and 17% lower in the relaxation-time approximation. The rise without four-phonon scattering is more than those collisions' share suggests, partly since it rests on modes with little other scattering, which are sampled coarsely.", "Our own correction for the longest sound waves, which phono3py's mesh samples poorly, gives 3% of the conductivity.", "A separate calculation of its harmonic spectrum, by frozen waves, found no imaginary mode at its own wavevectors."]}, "run_times": {"this_property": ["Drawing of randomly displaced supercells: 1 s on 4 vCPUs (AMD EPYC).", "r²SCAN single point, 86 runs (spin-polarised): from 45 s (18 atoms, 80 k-points) to 11 min (30 atoms, 144 k-points) on 16 vCPUs, summing to 3.6 h.", "phono3py and FourPhonon, phonon Boltzmann transport with three-phonon scattering and randomly sampled four-phonon processes, after a fit of force constants to given forces (2 atoms, 10,625 three-phonon q-points): 5.3 min on 16 vCPUs (Intel Xeon).", "Together these used 58 vCPU-hours."]}}